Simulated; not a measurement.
{"formula": "MgCu2Ag", "space_group": "Pmmn", "property": "plasma frequency and Fermi velocity", "method": {"name": "r²SCAN", "program": "The DFT code and BoltzTraP2 26.3.1", "known_error": "In our tests on 28 metals, its plasma frequencies missed the measured ones by 13% in the median and were mostly too high, most of all in the magnets Fe and FeSn, at 1.7 and 2.6 times the measured."}, "notes": ["BoltzTraP2 interpolated the bands from 5250 irreducible k-points. The sums over the Fermi surface are at 300 K, without spin–orbit coupling. The plasma frequency is Drude's, unscreened. All electrons are taken to have one mean free path λ, which isn't calculated. Correlations that make electrons heavier are left out."], "values": {"plasma_frequency_eV": 7.69, "rms_fermi_velocity_1e5_m_per_s": 11.0, "resistivity_times_mean_free_path_1e-16_ohm_m2": 9.56, "lowest_plasma_frequency_eV": 7.12, "highest_plasma_frequency_eV": 8.53, "resistivity_times_mean_free_path_along_best_axis_1e-16_ohm_m2": 7.93, "resistivity_times_mean_free_path_along_worst_axis_1e-16_ohm_m2": 10.9}, "structure": {"origin_choice": 2, "cell": {"a": 4.442, "b": 5.485, "c": 4.755}, "sites": [["Mg", "2a", 0.25, 0.25, 0.1676], ["Cu", "4e", 0.25, 0.5002, 0.6566], ["Ag", "2b", 0.25, 0.75, 0.1777]], "relaxed_in": "r²SCAN", "starting_structure": "a calculated one from the Open Quantum Materials Database"}, "ground_state": {"method": "r²SCAN", "program": "dft", "energy_above_hull_meV_per_atom": 87, "magnetic_order": "none"}, "notes_on_the_results": {"notes": ["The plasma frequency is 8.53 eV along a, 7.35 along c and 7.12 along b, with a root mean square of 7.69. On their own k-mesh, these sums have 0.27 states per eV and atom at the Fermi level.", "The resistivity times λ is 7.93 × 10⁻¹⁶ Ω m² along a, 10.4 along c and 10.9 along b, with a harmonic mean of 9.56."]}, "run_times": {"this_property": ["r²SCAN single point with band energies (8 atoms, 360 k-points, bands at 112 k-points): 24 s on 4 vCPUs (Intel Xeon).", "r²SCAN single point with band energies, 13 runs (8 atoms, 360 k-points): from 8 s (bands at 300 k-points) to 30 s (bands at 985 k-points) on 16 vCPUs (Intel Xeon), summing to 4.4 min.", "BoltzTraP2, band interpolation and Boltzmann transport, 4 runs (8 atoms, 6 bands): from 9 s (112 irreducible k-points) to 28 s (1,969 irreducible k-points) on 4 vCPUs (AMD EPYC), summing to 58 s.", "BoltzTraP2, band interpolation and Boltzmann transport (8 atoms, 6 bands, 5,250 irreducible k-points): 1.9 min on 32 vCPUs (Intel Xeon).", "Together these used 2.3 vCPU-hours."]}}